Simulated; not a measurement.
{"formula": "NpPd2Si2", "space_group": "I4/mmm", "property": "magnetic ground state among collinear orders", "method": {"name": "r²SCAN", "program": "dft", "known_error": "On compounds of Ce, Yb and the actinides in our tests, it told rightly whether a magnet has a net moment or is an antiferromagnet in 29 of 41, and gave moments to 30 of 43 that have no magnetic order."}, "notes": ["The moments are spins alone, and a site's is that within a sphere whose radius is about 0.4 of its atom's shortest bond.", "The values with spin–orbit coupling rest on a further run, with no atom moved and the spins started along c. All the others leave it out.", "A partly filled 5f shell has several states in r²SCAN, and a calculation can end in one that is up to 0.1 eV per atom above the lowest, with another gap and another ranking of the magnetic orders. In our tests, r²SCAN's volumes for metals with moments on uranium, plutonium or americium ran from 6% too small to 15% too large.", "The moments on neptunium are the spins alone, without the orbital moment, which opposes the spin and is usually as large or larger. The real moments on neptunium, and their order, may be quite different, and in many such metals they vanish.", "The fillings of the 5f orbitals in these states weren't compared, so some of the difference between them may not be a coupling of the spins.", "DFT can miss strong correlation in the 5f bands of neptunium, so the real states at the Fermi level may be quite different.", "r²SCAN can give a metal moments that are too large, or that the real one lacks, and can choose the wrong order."], "caution": "Some of these results are doubtful; see the notes after them.", "structure": {"cell": {"a": 4.161, "c": 10.06}, "sites": [["Np", "2a", 0, 0, 0], ["Pd", "4d", 0, 0.5, 0.25], ["Si", "4e", 0, 0, 0.3836]], "relaxed_in": "r²SCAN", "starting_structure": "a calculated one from the Materials Project"}, "values": {"magnetic_order": "antiferromagnetic", "kind_of_order_is_decided_in_this_method": true, "net_moment_μB_per_formula_unit": 0.0, "site_moments_μB": {"Np": [3.72, -3.72]}, "with_spin_orbit": {"sizes_of_spin_moments_μB": {"Np": 3.54}}, "without_it_on_the_same_k_points": {"sizes_of_spin_moments_μB": {"Np": 3.72}}, "list_of_orders_from_another_structure_or_filling": [{"order": "the ground state's order (spins opposed in half of the Np–Np pairs at 4.12 Å and half at 5.88 Å)", "energy_meV_per_magnetic_atom": -178}, {"order": "spins opposed in none of the Np–Np pairs at 4.12 Å and all at 5.88 Å", "energy_meV_per_magnetic_atom": -9.9}, {"order": "parallel spins", "energy_meV_per_magnetic_atom": 0}, {"order": "spins opposed in all of the Np–Np pairs at 4.12 Å and half at 5.88 Å", "energy_meV_per_magnetic_atom": 23}]}, "ground_state": {"method": "r²SCAN", "program": "dft", "energy_above_hull_meV_per_atom": 0}, "notes_on_the_results": {"notes": ["By their coarse meshes of k-points, the list's energies can be several meV off.", "Learned potentials relaxed some other structures of this formula and put them higher, and DFT didn't calculate them, so one may still be lower.", "Spins are opposed in half of the Np–Np pairs at 4.16 Å and in half at 5.83 Å. The spins form alternating (101) layers, 3.8 Å apart.", "This is the lowest state found from four collinear starts. The list's distances and energies, per Np, are from rougher runs with fewer k-points, on the structure to which parallel spins first relaxed. With the two compared states relaxed and with the full k-points, this state lies 28 meV per Np below parallel spins.", "Parallel spins gain 164 meV per Np by a distortion that changes the crystal's symmetry, to which an opposed order led, and the comparison allows for that. Much of that gain may come from another filling of the f orbitals, and not from the atoms' moves.", "In its magnetic order, a distortion strains the crystal by up to 0.7%, which is averaged out in the structure that is given.", "The list is from before parallel spins gained 164 meV per Np, so its differences hold much of that gain, and aren't couplings of the spins."]}}